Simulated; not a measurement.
{"formula": "Ag5In", "space_group": "Amm2", "property": "plasma frequency and Fermi velocity", "method": {"name": "r²SCAN", "program": "The DFT code and BoltzTraP2 26.3.1", "known_error": "In our tests on 28 metals, its plasma frequencies missed the measured ones by 13% in the median and were mostly too high, most of all in the magnets Fe and FeSn, at 1.7 and 2.6 times the measured."}, "notes": ["BoltzTraP2 interpolated the bands from 818 irreducible k-points. The sums over the Fermi surface are at 300 K, without spin–orbit coupling. The plasma frequency is Drude's, unscreened. All electrons are taken to have one mean free path λ, which isn't calculated. Correlations that make electrons heavier are left out."], "values": {"plasma_frequency_eV": 7.0, "rms_fermi_velocity_1e5_m_per_s": 11.7, "resistivity_times_mean_free_path_1e-16_ohm_m2": 12.5, "lowest_plasma_frequency_eV": 6.56, "highest_plasma_frequency_eV": 7.69, "resistivity_times_mean_free_path_along_best_axis_1e-16_ohm_m2": 10.7, "resistivity_times_mean_free_path_along_worst_axis_1e-16_ohm_m2": 14.3}, "structure": {"cell": {"a": 4.783, "b": 3.018, "c": 15.02}, "sites": [["Ag", "2a", 0, 0, 0], ["Ag", "2a", 0, 0, 0.3301], ["Ag", "2a", 0, 0, 0.6641], ["Ag", "2b", 0.5, 0, 0.2132], ["Ag", "2b", 0.5, 0, 0.5511], ["In", "2b", 0.5, 0, 0.8824]], "relaxed_in": "r²SCAN", "starting_structure": "a calculated one from the Alexandria database"}, "ground_state": {"method": "r²SCAN", "program": "dft", "energy_above_hull_meV_per_atom": 20, "magnetic_order": "none"}, "notes_on_the_results": {"notes": ["The plasma frequency is 7.69 eV along a, 6.71 along c and 6.56 along b, with a root mean square of 7.00. On their own k-mesh, these sums have 0.25 states per eV and atom at the Fermi level.", "The resistivity times λ is 10.7 × 10⁻¹⁶ Ω m² along a, 13.1 along b and 14.3 along c, with a harmonic mean of 12.5.", "The remaining notes are on the crystal's structure and ground state.", "Another structure of this formula, one from Alexandria in space group C2/m, lies 20 meV per atom below the crystal."]}, "run_times": {"this_property": ["r²SCAN single point with band energies (6 atoms, 400 k-points, bands at 128 k-points): 28 s on 4 vCPUs (Intel Xeon).", "r²SCAN single point with band energies, 4 runs (6 atoms, 400 k-points): from 12 s (bands at 320 k-points) to 33 s (bands at 818 k-points) on 16 vCPUs (Intel Xeon), summing to 78 s.", "BoltzTraP2, band interpolation and Boltzmann transport, 3 runs (6 atoms, 4 bands): from 9 s (128 irreducible k-points) to 13 s (818 irreducible k-points) on 4 vCPUs (AMD EPYC), summing to 31 s.", "Together these used 25 vCPU-minutes."]}}